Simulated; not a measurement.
{"formula": "Y6As2TeS3", "space_group": "C2/m", "property": "plasma frequency and Fermi velocity", "method": {"name": "r²SCAN", "program": "The DFT code and BoltzTraP2 26.3.1", "known_error": "In our tests on 28 metals, its plasma frequencies missed the measured ones by 13% in the median and were mostly too high, most of all in the magnets Fe and FeSn, at 1.7 and 2.6 times the measured."}, "notes": ["BoltzTraP2 interpolated the bands from 1453 irreducible k-points. The sums over the Fermi surface are at 300 K, without spin–orbit coupling. The plasma frequency is Drude's, unscreened. All electrons are taken to have one mean free path λ, which isn't calculated. Correlations that make electrons heavier are left out."], "values": {"plasma_frequency_eV": 3.2, "rms_fermi_velocity_1e5_m_per_s": 5.37, "resistivity_times_mean_free_path_1e-16_ohm_m2": 27.4, "lowest_plasma_frequency_eV": 2.78, "highest_plasma_frequency_eV": 3.56, "resistivity_times_mean_free_path_along_best_axis_1e-16_ohm_m2": 23.0, "resistivity_times_mean_free_path_along_worst_axis_1e-16_ohm_m2": 34.3}, "structure": {"cell": {"a": 17.65, "b": 4.052, "c": 8.132, "beta": 102.84}, "sites": [["Y", "4i", 0.167, 0, 0.5836], ["Y", "4i", 0.1766, 0, 0.0901], ["Y", "4i", 0.4994, 0, 0.7214], ["As", "4i", 0.3334, 0, 0.6672], ["Te", "2a", 0, 0, 0], ["S", "2c", 0, 0, 0.5], ["S", "4i", 0.3365, 0, 0.1669]], "relaxed_in": "r²SCAN", "starting_structure": "a calculated one from the Alexandria database"}, "ground_state": {"method": "r²SCAN", "program": "dft", "energy_above_hull_meV_per_atom": 40, "magnetic_order": "none"}, "notes_on_the_results": {"notes": ["The plasma frequency is 3.56 eV along b, 3.20 at 24° from c and 2.78 at 11° from [101], with a root mean square of 3.20. On their own k-mesh, these sums have 0.32 states per eV and atom at the Fermi level.", "The resistivity times λ is 23.0 × 10⁻¹⁶ Ω m² along b, 27.1 at 25° from c and 34.3 at 11° from [101], with a harmonic mean of 27.4."]}, "run_times": {"this_property": ["r²SCAN single point with band energies, 7 runs (12 atoms, 160 k-points): from 15 s (bands at 82 k-points) to 39 s (bands at 1,453 k-points) on 16 vCPUs (AMD EPYC), summing to 2.8 min.", "BoltzTraP2, band interpolation and Boltzmann transport, 4 runs (12 atoms, 5 bands): from 3 s (82 irreducible k-points) to 10 s (1,453 irreducible k-points) on 4 vCPUs (AMD EPYC), summing to 22 s.", "Together these used 46 vCPU-minutes."]}}